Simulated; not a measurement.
{"formula": "YAuZn", "space_group": "Pnma", "property": "orbital make-up of the electronic states", "method": {"name": "r²SCAN, with Löwdin's projections of the states", "program": "our DFT code", "known_error": "In our tests on 61 crystals, our DFT code and VASP agreed within 0.05 eV on a centre and 1 point on a share nine times in ten, but another choice of orbitals often changes a share by 10 to 60% of itself, and typically moves a centre by 0.1 eV, or by 0.3 for an early metal's d and 0.7 for a metal's p."}, "notes": ["Our DFT code projects the states on free atoms' orbitals, made orthogonal by Löwdin's method, and our own script averages over energy, so counts and shares are approximate.", "A shell's centre is the mean energy of the middle 80% of its filled states, over all its element's atoms, and its marks are the means around their 10% and 90% points. Its count includes its share of the bonds, so a formally empty shell has one too.", "In our tests against measurement (in arXiv:1505.05245 and arXiv:2007.11150), r²SCAN put the d states of Zn and Cd 1.6 to 3.2 eV too high.", "Energies are from the Fermi level, and states are counted down to −12 eV, or −17 for Y 4d and Zn 3d. A shell may have gaps between its marks, so its centre is a mean and needn't be a level. Weight in a distant band can pull a mark far out, and the centre too.", "Densities of states are of both spins, and are converged to about 5%, except beside narrow peaks and in dips. Those at the Fermi level are averaged over about 0.1 eV, so beside a steep edge they take in its tail.", "The d shell of Y is wide enough to take in part of the neighbours' states, so its weight in the filled states and at the Fermi level can be too high.", "These states are calculated without spin–orbit coupling, which would split Au 5d."], "caution": "Some of these results are doubtful; see the notes after them.", "structure": {"cell": {"a": 6.954, "b": 4.52, "c": 7.747}, "sites": [["Y", "4c", 0.0052, 0.25, 0.2112], ["Au", "4c", 0.279, 0.25, 0.9105], ["Zn", "4c", 0.192, 0.25, 0.5797]], "relaxed_in": "r²SCAN", "starting_structure": "a calculated one from the Alexandria database"}, "values": {"filled_shells": {"Y 4d": {"electrons_per_atom": 2.3, "centre_eV": -2.4, "lower_mark_eV": -6.2, "upper_mark_eV": -0.2}, "Au 5d": {"electrons_per_atom": 9.6, "centre_eV": -5.08, "lower_mark_eV": -6.3, "upper_mark_eV": -4.3}, "Zn 3d": {"electrons_per_atom": 10.0, "centre_eV": -7.41, "lower_mark_eV": -7.6, "upper_mark_eV": -6.7}}, "states_at_the_fermi_level_per_eV_per_atom": 0.61, "mean_states_per_eV_per_atom_in_ranges_from_the_fermi_level": {"−1.5 to 0 eV": 0.49, "−0.3 to 0 eV": 0.61, "0 to 0.3 eV": 0.58, "0 to 1.5 eV": 0.58}, "shares_at_the_fermi_level_percent": {"Y 4d": 50, "Au 5d": 3, "the rest": 46}, "states_at_the_fermi_level_per_eV_per_atom_of_its_element": {"Y 4d": 0.92, "Au 5d": 0.057, "Zn 3d": 0.007}}, "ground_state": {"method": "r²SCAN", "program": "our DFT code", "energy_above_hull_meV_per_atom": 0, "magnetic_order": "none"}, "notes_on_the_results": {"notes": ["Within 1.5 eV of the Fermi level the density of states, per eV and atom and averaged over about 0.1 eV, is highest (0.83) at +0.95 eV. It stays above half of that from −0.93 to +1.13 eV. Within 1.5 eV of the Fermi level it is lowest (0.22) at the lower end of that range.", "The rest of the states lies in shells that aren't named, such as most elements' outer s, or in no orbital, as between the atoms. At the Fermi level it is so large that the named shells are a poor description. Most metals' empty p shells aren't projected on, so their neighbours' counts and shares take in part of that weight."]}, "run_times": {"this_property": ["Our DFT code, r²SCAN single point with density of states (12 atoms, 200 k-points, 1,350-point k-mesh for the density of states): 25 s on 16 vCPUs (AMD EPYC)."]}}